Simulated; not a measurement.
{"formula": "Cu2HgO4", "space_group": "I4_1/amd", "property": "refractive index and optical absorption", "method": {"name": "r²SCAN by independent particles, moved to HSE06's gap, without excitons, local fields, phonons or spin–orbit coupling", "program": "dft"}, "notes": ["The onsets share the error of HSE06's gap. In our one test on a compound with trivalent Cu, Ag or Au, the mixed-valent AgO, HSE06's gap was a few tenths of an eV narrower than the measured one, though it often overstates other metals' gaps between d levels.", "Coordinates of k are in the reciprocal axes of the conventional cell.", "The remaining notes are on the crystal's structure and ground state.", "r²SCAN binds monovalent Cu in oxides too weakly against divalent Cu and the metal, by about 0.1 eV for each Cu atom in our test against measurement. So it makes Cu₂O unstable against CuO and Cu, though the real one is stable.", "In our tests on oxides and fluorides of Cu or Ag that is beyond divalent, the gap in r²SCAN was typically 45 to 65% narrower than HSE06's, which may itself be too wide."], "caution": "Some of these results are doubtful; see the notes after them.", "structure": {"origin_choice": 2, "cell": {"a": 5.452, "c": 11.724}, "sites": [["Cu", "8c", 0, 0, 0], ["Hg", "4b", 0, 0.25, 0.375], ["O", "16h", 0, 0.0283, 0.7651]], "relaxed_in": "r²SCAN", "starting_structure": "a guess, made by putting other elements into another crystal's structure, and relaxing or resizing it with learned potentials"}, "values": {"refractive_index_at_long_wavelengths": 2.55, "electronic_permittivity": 6.49, "refractive_index_at_589_nm": 2.87, "refractive_index_at_589_nm_by_polarisation": {"across c": 3.1, "along c": 2.35}, "birefringence_at_long_wavelengths": 0.607, "birefringence_at_589_nm": 0.746, "abbe_number": null, "onset_of_direct_absorption_at_1_per_μm_eV": 2.57, "onset_above_band_gap_eV": 0.46, "onset_of_direct_absorption_at_10_per_μm_eV": 2.63, "direct_absorption_at_589_nm_per_μm": 0, "efficiency_of_an_ideal_solar_cell_0.5_μm_thick_by_direct_absorption_percent": 8.9}, "ground_state": {"method": "r²SCAN", "program": "dft", "energy_above_hull_meV_per_atom": 40, "magnetic_order": "none"}, "notes_on_the_results": {"notes": ["The shift to HSE06's gap, of 1.44 eV, is probably set by d or f levels. It would then be false for the other transitions, and this spectrum far from the real one.", "Every transition is moved up by 1.44 eV, which makes the least direct gap 2.57 eV, as in HSE06. The band gap in HSE06 is 2.11 eV, and without phonons nothing is absorbed between the two.", "The transition across r²SCAN's least direct gap, at a point near k = (0.48, 0.31, 0.51), is weak: its Kane energy 2|p|²/m is 0.06 eV, as a mean over polarisations (0.10 across c and 0.00 along c). No transition at that point up to 3.0 eV higher has a mean Kane energy of 1 eV. But absorption is strong just above that gap, so the transition across the least direct gap doesn't describe the edge.", "Up to 10 eV, the mean ε₂, smoothed, has peaks of 10 at 4.0 eV, 7.8 at 4.7 eV, 7.1 at 5.3 eV and 2.3 at 9.7 eV.", "The mean index rises by 0.6636 from 656 to 486 nm, for an Abbe number of 2.8, which doesn't count, since the crystal absorbs at or near those wavelengths.", "Sunlight (AM1.5G) offers 12.4 mA/cm² above the band gap of 2.11 eV, of which a film 500 nm thick on a mirror, with no reflection at its front, absorbs 5.4 by direct transitions. With only the radiative loss of a perfect absorber with that gap, a film's efficiency would be 8.9%. With so indirect a gap a real film also absorbs with a phonon's help, as silicon does, and could be far more efficient. That is as uncertain as the absorption near the edge.", "The shift exceeds the gap that it corrects, so the strength of the absorption near the edge is uncertain. If p, d or f levels of Hg form a band edge, spin–orbit coupling mixes them, which can brighten a weak or forbidden transition, though not one that parity forbids.", "If this gap lies between the filled and the empty d levels of Cu, HSE06 may overstate it, since in pyrite it sets such levels over 1 eV farther apart than GW does (Zhang and Jiang, 2021, Front. Chem. 9, 747972). The onsets would then be too high, and the index too low.", "In hindsight, the test on AgO probably shows no error of HSE06's.", "The remaining notes are on the crystal's structure and ground state.", "Another structure of this formula, one built by analogy with a form of Cu₂CdO₄, in space group I4_1/a, lies 40 meV per atom below the crystal."], "on_the_method": {"known_error": "In our test on pyrite, in which so large a shift was set by d levels, this method put the edge of absorption over 1 eV too high."}}, "run_times": {"this_property": ["HSE06 single point with band energies (14 atoms, 75 k-points, bands at 7 k-points): 22 s on 16 vCPUs (AMD EPYC).", "r²SCAN single point with independent-particle optics, 2 runs (14 atoms, 200 k-points): 13 s (1 k-point for the optics, 19 empty bands) and 4.8 min (40 empty bands) on 4 vCPUs (AMD EPYC).", "Together these used 26 vCPU-minutes."]}}